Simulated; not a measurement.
{"formula": "ScAl(BO3)2", "space_group": "R-3", "property": "dielectric response", "method": {"name": "r²SCAN perturbation theory, at 0 K", "program": "dft", "known_error": "In our tests against measurements, in r²SCAN, electronic permittivities under 5, in transition metals' compounds, were typically 10% off (4 crystals), and static ones under 20 were 4% off (85, mostly measured at room temperature)."}, "notes": ["The indices and the reflectance, at normal incidence, hold well below the gap and above the vibrations, and the polarisability is by Clausius and Mossotti's relation. A single permittivity is a mean over directions, and the single index and the reflectance follow from the mean electronic permittivity. The principal indices are listed lowest first, and the birefringence is their spread.", "Tensors have x along a and y in the plane of a and b, and a Born tensor is that of the atom at its site's listed position, with a row for each direction of the field.", "The listed frequencies are harmonic, at Γ and transverse, with each degenerate set given once. Stability away from Γ wasn't calculated.", "The remaining notes are on the crystal's structure and ground state.", "The gap in r²SCAN is typically 20 to 30% too narrow, by our tests."], "structure": {"cell": {"a": 4.603, "c": 14.594}, "sites": [["Sc", "3a", 0, 0, 0], ["Al", "3b", 0, 0, 0.5], ["B", "6c", 0, 0, 0.2425], ["O", "18f", 0.0226, 0.3097, 0.2443]], "relaxed_in": "r²SCAN", "starting_structure": "a calculated one, made by putting other elements into a structure from the Materials Project or the Crystallography Open Database and relaxing it with the learned potential PET-OMat"}, "values": {"static_permittivity": 10.9, "electronic_permittivity": 3.37, "ionic_permittivity": 7.52, "refractive_index": 1.84, "principal_refractive_indices": [1.786, 1.862, 1.862], "birefringence": 0.076, "reflectance_below_the_gap": 0.087, "electronic_polarisability_Å3_per_formula_unit": 9.41, "static_permittivity_tensor": [[11.3, 0, 0], [0, 11.3, 0], [0, 0, 10.1]], "electronic_permittivity_tensor": [[3.47, 0, 0], [0, 3.47, 0], [0, 0, 3.19]], "born_charges_e": [{"site": "Sc", "mean": 3.9, "tensor": [[3.92, 0.25, 0], [-0.25, 3.92, 0], [0, 0, 3.85]]}, {"site": "Al", "mean": 3.31, "tensor": [[3.26, 0, 0], [0, 3.26, 0], [0, 0, 3.41]]}, {"site": "B", "mean": 2.28, "tensor": [[2.87, -0.27, 0], [0.27, 2.87, 0], [0, 0, 1.1]]}, {"site": "O", "mean": -1.96, "tensor": [[-2.03, 0.43, 0.44], [0.34, -2.27, 0.11], [0.39, 0.12, -1.58]]}], "infrared_active_frequencies_cm-1": [227, 282, 333, 428, 446, 458, 679, 711, 953, 1240], "permittivity_that_each_adds": [2.39, 1.53, 0.18, 0.4, 1.94, 0.04, 0.12, 0.32, 0.0, 0.6], "other_optical_frequencies_cm-1": [275, 381, 416, 504, 666, 757, 944, 1252], "highest_polar_longitudinal_frequency_cm-1": 1415}, "ground_state": {"method": "r²SCAN", "program": "dft", "energy_above_hull_meV_per_atom": 2, "magnetic_order": "none"}, "notes_on_the_results": {"notes": ["Of the 7.52 that the ions add to the mean permittivity, 2.39 comes from the vibration at 227 cm⁻¹ (kinetic energy 53% Sc and 42% O), 1.94 from that at 446 cm⁻¹ (70% Al and 26% O) and 1.53 from that at 282 cm⁻¹ (48% O and 45% Sc). The polar vibrations' mean frequency, weighted by what each adds and taken over inverse squares, is 305 cm⁻¹.", "The lowest optical vibration's kinetic energy is 53% Sc and 42% O, and the highest one's 76% B and 24% O.", "The structure's symmetry forbids piezoelectricity."]}, "run_times": {"this_property": ["r²SCAN DFPT Γ-point phonons, permittivity and Born charges with their ground state (10 atoms, 100 k-points, further k-points of its own for the field's response): 27 s on 4 vCPUs (Intel Xeon 6975P-C)."]}}